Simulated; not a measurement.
{"property": "adsorption energy", "adsorbate": "C2H4", "adsorbate_name": "ethylene", "adsorbate_formula": "C2H4", "surface": "bare W(110)", "series": ["Adsorption of the C2 hydrocarbons on bare W(110), changing the order of the C–C bond", "Adsorption of C2H4 on the close-packed faces of bare metals, changing the metal", "Adsorption of C2H4 on the metals, nitrides and oxides that meet in selective deposition, changing the surface"], "definition": "The energy of the slab with one adsorbate, less those of the relaxed clean slab and the free adsorbate, so that a negative one means binding. It has no zero-point, thermal or spin–orbit term.", "method": "Plane-wave PAW DFT, with a dipole correction and Gaussian smearing of 0.2 eV, extrapolated to none. r²SCAN+rVV10 relaxed the slabs at a cutoff of 570 eV with a Γ-centred 3×3 mesh. rev-vdW-DF2, vdW-DF2 and RPBE each relaxed the lowest structure and its references again, with no search of its own (so a looser form may be lower in it) and with the slab scaled to its own lattice, at 510 eV (570 for vdW-DF2). The free adsorbate is in a box, at Γ with 0.01 eV of smearing. The DFT code's cutoffs are the middle of a smooth edge, and its single points have its search for lower electronic states. The slab's runs have no spin.", "slab": "The slab was cut from the bulk crystal, with 4 atomic layers. The lowest 2 are held at the bulk's places. Its cell has 64 W, and one adsorbate on one side, which is 0.88 per nm².", "search": "The learned potential PET-MAD with D3 and another learned potential proposed poses from 208 starts and 48 further moves. DFT took a few steps in 8 trials, and went on to relax 3. The search was for the whole molecule, and didn't look for its reactions, whose products may lie much lower. Starts were put in contact, so a barrier may lie between the gas and a structure here.", "known_errors": "Against 16 measured energies of NH₃ and small organic molecules on Cu, Ag, Au and Pt, r²SCAN+rVV10 failed our check. It missed them by 0.22 eV on average (31% of their mean), always binding too strongly, and changes between like cases by 0.22 eV (42%). The other methods' errors in the energies were 11% in rev-vdW-DF2, 34% in vdW-DF2 and 55% in RPBE (4 cases). Against the RPA on its own structures, on Cu, Ru, Mo and TiN, r²SCAN+rVV10 bound molecules more strongly by 0.42 eV on average (44%, in 38 cases), and atoms and radicals by 0.45 eV (12%, in 17). rev-vdW-DF2 did so by 21% and 13%. In 70 random cases, two searches that were at least as thorough as this one differed by over 0.05 eV in five (by up to 1.2 eV, or about 50%), and in a sixth only one of them found a minimum with the molecule whole. So a lower structure is missed in a few per cent or more. In 25 cases, 1.3 to 2 times the area moved the energy by 0.02 eV on average (1%), and 0.19 at most. On ten metallic faces two more held layers moved CO's and O's energies by 0.06 eV on average (2%), and by 0.13 at most.", "adsorption_energy_eV": {"r²SCAN+rVV10": -2.22, "rev-vdW-DF2": -1.88, "vdW-DF2": -0.7, "RPBE": -1.09}, "agreement": "The 4 functionals agree on the sign. They span 1.52 eV, or 68% of r²SCAN+rVV10's value.", "log10_of_the_desorption_rate_per_s": {"about": "Only an estimate, which takes the binding energy for the barrier. Its prefactor of 1e15 per second is assumed, and could be off by two or three powers of ten. Each 0.1 eV of error in the energy is about another, and r²SCAN+rVV10 mostly binds too strongly, so the true rate is probably higher, and may lie outside the range. A reaction may come first.", "150 °C": {"r²SCAN+rVV10": -11, "range_over_the_functionals": [-11, 7]}, "300 °C": {"r²SCAN+rVV10": -5, "range_over_the_functionals": [-5, 9]}}, "in_r²SCAN+rVV10": {"geometry": {"about": "A bond here is a distance within 0.4 Å of the sum of two covalent radii, or 0.3 Å with H.", "binding": "1 of its C is bonded to 2 W of the surface; 1 of its C is bonded to 3 W of the surface; 2 of its H are each bonded to 1 W of the surface.", "bonds_to_the_surface": {"adsorbate C (which had bonds to 1 C and 2 H) to surface W": {"ang": [2.17, 2.34, 2.43, 2.45, 2.47], "bond_index_ICOBI": [0.53, 0.31, 0.33, 0.21, 0.25]}, "adsorbate H (which had bonds to 1 C) to surface W": {"ang": [2.0, 2.14], "bond_index_ICOBI": [0.1, 0.07]}}, "height_of_its_lowest_C_over_the_outermost_W_ang": 1.74, "its_most_changed_bonds_free_and_adsorbed_ang": {"C–C": [[1.325, 1.514]], "C–H": [[1.084, 1.159], [1.083, 1.133], [1.083, 1.097], [1.084, 1.091]]}, "largest_move_in_the_slab_but_for_H_ang": {"W": 0.1}, "shortest_distance_to_its_periodic_images_ang": 8.45}, "parts_of_the_energy_eV": {"straining_the_slab": 0.13, "straining_the_adsorbate": 2.52, "joining_the_two_in_those_shapes": -4.87}, "rVV10's_term_within_the_whole_eV": -0.33, "bader_charges_e": {"net_on_the_adsorbate's_atoms": -0.88, "at_its_closest_bonds_before_and_after": {"adsorbate C (which had bonds to 1 C and 2 H)": [-0.03, -0.42], "adsorbate H (which had bonds to 1 C)": [0.02, -0.04], "surface W": [-0.06, 0.32]}}, "dipole_of_the_free_adsorbate_debye": 0.0, "work_function_clean_and_covered_eV": [4.99, 4.5], "d_band_centre_of_the_clean_site_from_the_fermi_level_eV": {"W": 0.0}, "vibrations": {"about": "Harmonic and unscaled. The slab is fixed. Modes against the surface are rough, and those under 100 cm⁻¹ aren't listed.", "free_per_cm": [3224, 3194, 3133, 3119, 1683, 1470, 1380, 1245, 1078, 973, 967, 831], "adsorbed_per_cm": [3070, 3000, 2598, 2301, 1432, 1391, 1131, 1098, 1047, 945, 881, 653, 537, 492, 391, 310, 230, 200], "change_of_zero_point_energy_on_adsorption_eV": -0.04}, "other_relaxed_structures": [{"binding": "2 of its C are each bonded to 2 W of the surface; 2 of its H are each bonded to 1 W of the surface.", "closest_bonds": ["adsorbate C (which had bonds to 1 C and 2 H) to surface W, 2.26 Å", "adsorbate C (which had bonds to 1 C and 2 H) to surface W, 2.26 Å"], "energy_from_the_same_zero_eV": -2.1}], "structure": {"about": "In Å, from the slab's nearest atom, with z along the outward normal.", "cell_ang": [[10.951, 0.0, 0.0], [-3.65, 10.325, 0.0], [0.0, 0.0, 28.0]], "adsorbate": ["C 0.71 2.33 1.91", "C 1.25 0.92 1.75", "H 1.13 2.95 2.70", "H -0.41 2.30 2.13", "H 2.00 0.61 2.48", "H 0.37 0.19 1.96"], "nearest_atoms_of_the_slab": ["W 0.00 0.00 0.00", "W -0.92 2.67 0.08", "W 1.82 2.62 0.07", "W 2.75 0.05 0.05", "W 0.94 -2.56 -0.01", "W 0.93 5.23 -0.01", "W -2.72 0.05 0.01", "W -1.79 5.21 0.01", "W -3.62 2.62 0.01", "W 0.93 1.33 -2.15"]}}, "as_the_other_functionals_relaxed_it": {"rev-vdW-DF2": {"lattice_longer_by_percent": 0.3, "bond_from_its_C_to_W_ang": 2.18}, "vdW-DF2": {"lattice_longer_by_percent": 2.7, "binding": "1 of its C is bonded to 2 W of the surface; 1 of its C is bonded to 3 W of the surface; 1 of its H is bonded to 1 W of the surface.", "bond_from_its_C_to_W_ang": 2.24}, "RPBE": {"lattice_longer_by_percent": 1.1, "bond_from_its_C_to_W_ang": 2.2}}, "orbital_levels_from_the_vacuum_eV": {"about": "An empty level within 1.2 eV of the vacuum is left out.", "r²SCAN+rVV10": {"free_adsorbate": {"highest_filled": -6.95}}}, "runs_below": "They are those on the slab with its adsorbate, and any that ran out of memory. The references' had like inputs, and are left out with their warnings. The first steps were stopped after six on purpose, which the DFT code can call a failure.", "run_times": ["relaxations with a learned potential, and not DFT (70 atoms): 19 s on one shared H100.", "search for poses with the learned potential PET-MAD-S 1.6.0 and D3 (70 atoms): 713 s on 16 vCPUs (Intel Xeon).", "r²SCAN+rVV10 first steps from several poses in the DFT code, 2 runs (70 atoms): 2,196 to 2,679 s each on 8 vCPUs (Intel Xeon).", "r²SCAN+rVV10 relaxation, 2 runs (70 atoms): 950 to 1,393 s each on 8 vCPUs (AMD EPYC, Intel Xeon).", "r²SCAN+rVV10 forces at displaced structures, for vibrations, in the DFT code (70 atoms): 7,480 s on 8 vCPUs (AMD EPYC).", "run in the DFT code that needed more memory, 2 runs: 329 to 942 s each on 8 vCPUs (AMD EPYC, Intel Xeon).", "r²SCAN+rVV10 single point (70 atoms): 486 s on 16 vCPUs (AMD EPYC).", "r²SCAN+rVV10 single point (70 atoms): 587 s on 8 vCPUs (Intel Xeon).", "rev-vdW-DF2 relaxation (70 atoms): 308 s on 8 vCPUs (AMD EPYC).", "rev-vdW-DF2 single point (70 atoms): 170 s on 8 vCPUs (AMD EPYC).", "vdW-DF2 relaxation (70 atoms): 483 s on 8 vCPUs (AMD EPYC).", "vdW-DF2 single point (70 atoms): 105 s on 16 vCPUs (AMD EPYC).", "RPBE relaxation (70 atoms): 284 s on 8 vCPUs (AMD EPYC).", "RPBE single point (70 atoms): 80 s on 8 vCPUs (AMD EPYC)."]}